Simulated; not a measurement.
{"formula": "SmCo3P2", "space_group": "Pmmn", "property": "orbital make-up of the electronic states", "method": {"name": "r²SCAN, with Löwdin's projections of the states", "program": "our DFT code", "known_error": "In our tests on 61 crystals, our DFT code and VASP agreed within 0.05 eV on a centre and 1 point on a share nine times in ten, but another choice of orbitals often changes a share by 10 to 60% of itself, and typically moves a centre by 0.1 eV, or by 0.3 for an early metal's d and 0.7 for a metal's p."}, "notes": ["Our DFT code projects the states on free atoms' orbitals, made orthogonal by Löwdin's method, and our own script averages over energy, so counts and shares are approximate.", "A shell's centre is the mean energy of the middle 80% of its filled states, over all its element's atoms, and its marks are the means around their 10% and 90% points. Its count includes its share of the bonds, so a formally empty shell has one too.", "Energies are from the Fermi level, and states are counted down to −12 eV, or −17 for Sm 5d and P 3p. A shell may have gaps between its marks, so its centre is a mean and needn't be a level. Weight in a distant band can pull a mark far out, and the centre too.", "Densities of states are of both spins, and are converged to about 5%, except beside narrow peaks and in dips. Those at the Fermi level are averaged over about 0.1 eV, so beside a steep edge they take in its tail.", "The rest of the states lies in shells that aren't named, such as most elements' outer s, or in no orbital, as between the atoms. Most metals' empty p shells aren't projected on, so their neighbours' counts and shares take in part of that weight.", "The d shell of Sm is wide enough to take in part of the neighbours' states, so its weight in the filled states and at the Fermi level can be too high.", "The remaining notes are on the crystal's structure and ground state.", "Sm is calculated as trivalent, with its 4f electrons held in the core, so their moment and levels are left out. Its PAW file is pslibrary's, regenerated with an added f projector that was set by agreement with VASP.", "r²SCAN puts the magnetic metals Cr, Fe and Co too low in energy beside many of their compounds, so one that has been made can seem unstable, most of all where that element is among its competing phases.", "r²SCAN can give a metal moments that are too large, or that the real one lacks, and can choose the wrong order."], "structure": {"origin_choice": 2, "cell": {"a": 3.741, "b": 10.478, "c": 12.243}, "sites": [["Sm", "2a", 0.25, 0.25, 0.0199], ["Sm", "4e", 0.25, 0.0662, 0.2934], ["Co", "2a", 0.25, 0.25, 0.4861], ["Co", "2b", 0.25, 0.75, 0.348], ["Co", "2b", 0.25, 0.75, 0.7966], ["Co", "4e", 0.25, 0.1329, 0.7872], ["Co", "4e", 0.25, 0.5473, 0.0706], ["Co", "4e", 0.25, 0.5835, 0.5046], ["P", "2b", 0.25, 0.75, 0.1608], ["P", "2b", 0.25, 0.75, 0.6164], ["P", "4e", 0.25, 0.0973, 0.6037], ["P", "4e", 0.25, 0.556, 0.8866]], "relaxed_in": "r²SCAN", "starting_structure": "a calculated one from the Materials Project"}, "values": {"filled_shells": {"Sm 5d": {"electrons_per_atom": 2.5, "centre_eV": -3.25, "lower_mark_eV": null, "upper_mark_eV": -0.6}, "Co 3d": {"electrons_per_atom": 7.9, "centre_eV": -2.08, "lower_mark_eV": -4.6, "upper_mark_eV": -0.7}, "P 3p": {"electrons_per_atom": 3.7, "centre_eV": -4.93, "lower_mark_eV": -6.7, "upper_mark_eV": -2.3}}, "states_at_the_fermi_level_per_eV_per_atom": 0.48, "mean_states_per_eV_per_atom_in_ranges_from_the_fermi_level": {"−1.5 to 0 eV": 1.13, "−0.3 to 0 eV": 0.54, "0 to 0.3 eV": 0.52, "0 to 1.5 eV": 0.54}, "shares_at_the_fermi_level_percent": {"Co 3d": 62, "Sm 5d": 17, "P 3p": 14, "the rest": 7}, "states_at_the_fermi_level_per_eV_per_atom_of_its_element": {"Sm 5d": 0.48, "Co 3d": 0.6, "P 3p": 0.2}}, "ground_state": {"method": "r²SCAN", "program": "our DFT code", "energy_above_hull_meV_per_atom": 16, "magnetic_order_without_4f_moments": "ferrimagnetic"}, "notes_on_the_results": {"notes": ["Part of Sm 5d lies far down, among the s bands, which pull its lower mark down to −9.4 eV, so that isn't given as a value.", "Within 1.5 eV of the Fermi level the density of states, per eV and atom and averaged over about 0.1 eV, is highest (1.97) at −1.35 eV. It stays above half of that from −2.48 to −0.63 eV, which reaches beyond those 1.5 eV. Within 1.5 eV of the Fermi level it is lowest (0.44) at the upper end of that range."]}, "run_times": {"this_property": ["Our DFT code, r²SCAN single point with density of states (36 atoms, 120 k-points, 756-point k-mesh for the density of states, spin-polarised): 13 min on 16 vCPUs (Intel Xeon)."]}}